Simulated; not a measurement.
{"formula": "Ge", "space_group": "Fd-3m", "property": "point defect", "of": {"defect": "I on Ge's site"}, "method": {"name": "r²SCAN supercell at one k-point, searched from several starting structures in PBEsol, corrected for its size, and set against HSE06's band edges, with the energies of the states that are stable or nearly so from a larger supercell of 128 atoms", "program": "VASP 6.6.1, with our DFT code for the band edges and the permittivity, and pydefect 0.10.1 for the correction", "known_error": "This sort of defect wasn't checked systematically, but donors' levels deeper than 0.1 eV were 0.4 eV from measured ones on average, and anion vacancies' 0.6 eV; formation energies were 0.5 eV off for Schottky and Frenkel pairs, nearly all in halides, and a like calculation of neutral oxygen vacancies was 0.8 eV off; those tests had no larger supercell. This method failed a later check on impurities in Ge, which was that check's only host with a gap under 1 eV. It missed 7 of 21 measured levels, and we allowed at most a fifth. With each missed one put at a band edge, it was off by 24% of the gap on average, and a guess of mid-gap by 23%. That leaves out 9 more, which it hadn't settled or hadn't been run for."}, "notes": ["I₂ is taken as no richer than at 1000 K and 1 bar, and all else is at 0 K."], "caution": "Some of these results are doubtful; see the notes after them.", "structure": {"origin_choice": 2, "cell": {"a": 5.673}, "sites": [["Ge", "8a", 0.125, 0.125, 0.125]], "relaxed_in": "r²SCAN", "starting_structure": "a measured one from the Crystallography Open Database"}, "values": {"host_band_gap_eV": 0.77, "stable_charges": [2, 1, 0, -2], "further_charges_may_be_stable": true, "transition_levels": [{"charges": "+2/+1", "above_valence_band_eV": 0.31, "below_conduction_band_eV": 0.45}, {"charges": "+1/0", "above_valence_band_eV": 0.38, "below_conduction_band_eV": 0.39}, {"charges": "0/-2", "above_valence_band_eV": 0.71, "below_conduction_band_eV": 0.06}], "formation_energy_with_fermi_level_at_valence_band_top_eV": {"+3": 4.24, "+2": 4.02, "+1": 4.33, "0": 4.71, "-1": 5.49, "-2": 6.12, "-3": 7.02}, "formation_energy_with_fermi_level_in_mid_gap_eV": 4.71, "growth_for_these_energies": {"favours_the_defect": "most", "chemical_potentials_from_elements_at_0_K_eV": {"I": -1.06, "Ge": 0.0}, "in_equilibrium_with": ["elemental Ge", "I₂ gas at 1000 K and 1 bar"]}, "unpaired_electrons": {"+2": 1, "+1": 0, "0": 1, "-2": 1}, "capture_of_a_carrier": {"charge_before": 1, "captures": "electron", "zero_phonon_line_eV": 0.39, "relaxation_energy_eV": 0.06, "mean_phonon_energy_meV": null, "huang_rhys_factor": null, "classical_barrier_to_nonradiative_capture_eV": null, "emission_peak_if_radiative_eV": 0.32, "emission_width_at_300_K_eV": 0.13}}, "ground_state": {"method": "r²SCAN", "program": "our DFT code", "energy_above_hull_meV_per_atom": 0, "magnetic_order": "none"}, "notes_on_the_results": {"notes": ["Charges from +3 to −3 were calculated, in a supercell of 54 atoms whose images lie 12.0 Å apart. There, at one mean-value k-point, away from Γ, VASP relaxed 29 defect structures with PBEsol, and then, with r²SCAN, the best at each charge that the defect held. A relaxation stops, often at its first step in the second functional, once it is predicted to gain under 4 meV more in the first or 8 meV in the second, and that gain is counted. One that runs out of steps may have up to 50 meV left. The size correction (after Kumagai and Oba) uses a static permittivity of 17.5. Across a direct gap of only 0.37 eV that permittivity may be too large, and so the correction too small.", "Aligned by the mean electrostatic potential, HSE06's valence-band top lies 0.12 eV below r²SCAN's, and its conduction-band bottom 0.24 eV above r²SCAN's, whose gap is 0.41 eV with the supercell's settings. Unless it is said below, a deep level stays put while those edges move, so its depth changes by that edge's shift.", "With r²SCAN, VASP also relaxed the states that are stable or nearly so in a larger supercell, of 128 atoms whose images lie 16.0 Å apart, and corrected them likewise. That changed their energies by −0.03 eV at +3, +0.03 eV at +2, +0.17 eV at +1, +0.02 eV at 0, +0.30 eV at −1, +0.22 eV at −2 and +0.25 eV at −3. The results include those changes, while the structures, the relaxation that follows a capture and any other state's energy are the first cell's. Counting from the valence-band top, the first cell alone gave (+2/+1) at 0.17 eV; (+1/−1) at 0.52 eV; (−1/−2) at 0.70 eV. A still larger cell might move (+2/+1), (+1/0) and the formation energy by up to as much again, either way.", "The level (0/−2) takes more than one electron at once, but there the charge −1 lies 0.08 eV higher, so near that a negative U isn't shown.", "At a charge of +2, with one unpaired electron and 68% of the atoms' spin on two Ge and one I, it has 4 Ge at 2.79 to 2.91 Å, where Ge had 4 Ge at 2.46 Å. At a charge of +1, it has 4 Ge at 2.73 to 3.07 Å, where Ge had 4 Ge at 2.46 Å, and lies 0.7 Å off the site. At a charge of 0, with one unpaired electron and 72% of the atoms' spin on four Ge and one I, it has 4 Ge at 2.74 to 3.11 Å, where Ge had 4 Ge at 2.46 Å, and lies 0.9 Å off the site. At a charge of −2, with one unpaired electron and 58% of the atoms' spin on two Ge, it has 4 Ge at 2.62 to 3.13 Å, where Ge had 4 Ge at 2.46 Å, and lies 1.5 Å off the site, and one Ge atom has moved 1.0 Å away from the defect's site.", "These energies put the crystal 1 meV per atom above its competing phases of other formulas, which is within the functional's error, so it is taken as level with them, which narrows the chemical potentials' range or fixes them.", "At a charge of +1 the defect can capture an electron from the conduction-band bottom, which frees 0.39 eV. The atoms then move, by 3.0 amu^½ Å in mass-weighted distance, and give 0.06 eV to phonons, so the emission peaks at 0.32 eV. They relax too little within the cell for the phonons' energy to be told from noise, but by a classical estimate the band is 0.13 eV wide at half its height at 300 K. As it came, that energy is 22 meV, for a Huang–Rhys factor of 2.8, which is only for information. The two states' parabolas cross 0.42 eV up, which is the classical barrier to capture without light. Any error in HSE06's gap passes into these energies. With so little relaxation the barrier can't be told from noise either. In our tests in GaN, this method's emission peaks were 0.15 to 0.9 eV too low.", "That near the conduction-band bottom, and at so high a charge, (0/−2) may not lie in the gap at all, given the error of the correction for the cell's size.", "At a charge of −3, where it isn't stable, the last carriers may be the band's own, which only so small a cell holds near the defect. The level (0/−2) lies inside r²SCAN's own conduction band, and would leave the gap if it moved with that edge to HSE06's. The charge +1 is stable by only 0.03 eV, which is within this method's error, so it may not be stable at all. Only the nearest neighbours are listed, so longer bonds may be left out.", "The functionals r²SCAN, HSE06 and DD-RSH-CAM agree that this defect can turn positive (a donor level), but not on whether it can also turn negative (an acceptor level): in r²SCAN it is stable at a charge of +2, +1, 0 and −2; in HSE06 and DD-RSH-CAM at +2, +1 and 0. A level counts here however deep it is, and needn't dope the crystal. Further charges may be stable in r²SCAN. Of the levels that can be compared, (+2/+1) differs most: r²SCAN, HSE06 and DD-RSH-CAM put it 40%, 61% and 58% of the way up their gaps, and differ by 21% of the gap. These results aren't independent: each hybrid starts from r²SCAN's structures and spins and tries no other charge, and r²SCAN takes HSE06's band edges.", "Across a series of dopants on Ge's site in this crystal, r²SCAN, HSE06 and DD-RSH-CAM mostly agree on the trend of the levels that all three give as values. Among 17 dopants, 51 pairs of those levels have the same charges and lie at least 5% of the gap apart in some functional, and all three put 48 of these pairs in the same order. That leaves out any level that one of them doesn't settle, on which they may agree less. On whether a dopant can turn positive, negative, both or neither anywhere in the gap, they agree for 21 of the 24 whose stable charges all three give.", "The remaining notes are on the crystal's structure and ground state.", "In r²SCAN, a gap as narrow as this crystal's is often half the real one, or less."]}, "run_times": {"this_property": ["Our DFT code, r²SCAN single point (2 atoms, 6×6×6 k-mesh): 4 s on 4 vCPUs (Intel Xeon).", "Our DFT code, HSE06 single point with band energies (2 atoms, 7×7×7 k-mesh, bands at 3 k-points): 10 s on 16 vCPUs (AMD EPYC).", "Our DFT code, r²SCAN single point with band energies (2 atoms, 7×7×7 k-mesh, bands at 4 k-points): 5 s on 4 vCPUs (Intel Xeon).", "Our DFT code, r²SCAN DFPT Γ-point phonons, permittivity and Born charges with their ground state (2 atoms, 9×9×9 k-mesh, further k-points of its own for the field's response): 20 s on 4 vCPUs (Intel Xeon).", "pydefect, finite-size charge corrections, 40 runs: 2 to 3 s each on 4 vCPUs (AMD EPYC), summing to 99 s.", "Its runs, timed or not, include those on the perfect crystal, and any on an element, but not those behind its hull of competing phases."]}}